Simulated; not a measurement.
{"formula": "Ni3N", "space_group": "P6_322", "property": "vacancy", "of": {"defect": "Ni vacancy", "charge": 0}, "method": {"name": "r²SCAN supercell, relaxed in a fixed cell", "program": "dft", "known_error": "In 25 pure metals the vacancy's energy was 0.3 eV from the measured one on average and up to 1.1 eV off; no alloy or metallic compound was checked, and of magnetic compounds only two oxides, whose O vacancies were 0.3 and 0.9 eV too high."}, "notes": ["It is in a supercell of 96 atoms that repeats every 10.1 Å."], "caution": "Some of these results are doubtful; see the notes after them.", "values": {"formation_energy_with_its_atom_put_in_its_element_eV": 0.76, "the_same_with_no_atom_moved_eV": 0.9, "element_as": "ferromagnetic fcc Ni (space group Fm-3m)", "change_of_net_moment_muB": 0.0}, "structure": {"cell": {"a": 4.574, "c": 4.238}, "sites": [["Ni", "6g", 0.329, 0, 0], ["N", "2c", "1/3", "2/3", 0.25]], "relaxed_in": "r²SCAN", "starting_structure": "a calculated one from the Materials Project"}, "ground_state": {"method": "r²SCAN", "program": "dft", "energy_above_hull_meV_per_atom": 31, "magnetic_order": "none"}, "notes_on_the_results": {"notes": ["Relaxing moves the nearest atoms: 2 N by 0.05 Å outwards on average.", "A learned potential (PET-OMat) gave DFT its first guess, and found no other low minimum by pushing the atoms around this vacancy.", "The crystal lies above a mixture that has elemental Ni, so Ni's chemical potential in it may be above the element's, which would raise the energy by as much."]}, "run_times": {"this_property": ["The learned potential PET-OMat, relaxations of a supercell with a vacancy (95 atoms, 1 defect position): 42 s on 16 vCPUs (AMD EPYC).", "r²SCAN relaxation in a fixed cell, 2 runs (3×3×3 k-mesh, 4 steps): 4.3 min (95 atoms) and 7.0 min (96 atoms) on 16 vCPUs (AMD EPYC).", "r²SCAN single point, 5 runs: from 45 s (8 atoms, 2,112 k-points) to 18 min (95 atoms, 176 k-points) on 16 vCPUs (AMD EPYC), summing to 35 min.", "r²SCAN single point (8 atoms, 324 k-points): 9 s on 4 vCPUs (AMD EPYC).", "Together these used 12 vCPU-hours.", "Its runs, timed or not, include those on the perfect crystal, but not any shared ones behind its element's energy."]}}